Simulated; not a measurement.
{"material": "amorphous SiO₂/largely crystalline HfO₂ with an oxide layer of 75% Ge and 25% Ce", "family": "dipole layers between amorphous silica and largely crystalline hafnia", "design": {"dopant": "Ge", "codopant": "Ce", "share": 25}, "added_cations_1e14_per_cm2": {"Ce": 1.81, "Ge": 5.44}, "method": "Learned potentials made this structure. NEP89 quenched the two films, and PET-MAD relaxed them, and then, with every mass set to 25 u, melted the middle of the stack at 5000 K, held it at 3200 K for 4.5 ps, cooled it to 1400 K in 9 ps and then to 100 K, and relaxed it. r²SCAN at 500 eV (PAW, Γ point, dipole correction) then relaxed it for up to 12 steps, towards 0.12 eV/Å. Atoms tagged 0 stayed where the potentials put them, and those tagged 2 moved as one body. The undoped stacks' and crystalline oxides' values were calculated beforehand in the DFT code, with the same PAW files. A threshold shift is the vacuum step of a blank, which is the same stack with a layer of HfO₂, less this stack's.", "check_against_measurements": "This method missed its check: for six elements, differences between mean shifts were 0.32 V off, where 0.25 was allowed and predicting no change gives 0.44. That supports a large change's direction, and not its size. The other quantities are unchecked. No measured shift was compared for Ce. No measured shift was compared for Ge.", "limits": "There is no silicon channel, gate metal or fixed charge, and the layer was put at the interface by hand. The potentials have no explicit long-range electrostatics. PET-MAD's energies favour large dipoles more than r²SCAN's do, so it probably exaggerates differences between layers. The slab's free faces can set its gap. The melt's height is fixed by an assumed volume for each oxide, which the added thickness mostly repeats.", "note": "This is one small glass. Its step scatters from glass to glass by 0.6 to 1.2 V, depending on the layer, so only the mean of many is a prediction. A state's shares are as the DFT code divides it among the atoms, and another division would give other shares.", "zero_of_the_shifts": "The blank only adds HfO₂ to HfO₂, which should shift nothing, yet its vacuum step lies 0.26 ± 0.05 V from that of the stack with no layer, for an unknown cause. So the zero of these shifts is unsure by about that much, and those from the blank were mostly more negative than the measured ones.", "threshold_shift_of_all_cells_V": {"mean": -0.281, "standard_error": 0.07, "cells": 121, "mean_from_the_stack_with_no_layer": -0.006}, "r2SCAN": {"vacuum_step_hafnia_less_silica_eV": -0.443, "slab_gap_eV": 0.381, "highest_filled_state_shares": {"O": 0.95, "Si": 0.0, "Hf": 0.05, "Ce": 0.0, "Ge": 0.0}, "lowest_empty_state_shares": {"O": 0.04, "Si": 0.0, "Hf": 0.0, "Ce": 0.95, "Ge": 0.0}, "threshold_shift_V": -0.473, "largest_force_left_eV_per_angstrom": 6.562, "dopants": {"Ce": {"effective_coordination_number": 6.06, "oxygen_bond_angstrom": 2.305, "share_of_its_oxygens_on_Si": 0.17, "share_of_its_oxygens_on_Hf": 0.75}, "Ge": {"effective_coordination_number": 3.59, "oxygen_bond_angstrom": 1.76, "share_of_its_oxygens_on_Si": 0.5, "share_of_its_oxygens_on_Hf": 0.4}}, "Si_O_Si_bridges": 41, "oxygens_on_one_Si": 14, "O_O_bonds": 1}, "structure_from_the_learned_potentials": {"cell_angstrom": [10.5, 10.5, 30.0], "elements": "O O O O O O O O O O Si O O Si O Si O Si Si Si O O Si O Si Si O O O O O O O O O Si Si Si Si O O O O Si Si Si Si O O O O O O Si O Si Si Si O Si Si O O O Si O O O O O O O O O Hf O O Hf O O O O Hf Hf O Hf Hf O O O O O O O Hf Hf Hf O O O Hf O O O O Hf O O O O O Hf Hf O O O O Hf O O O Hf Hf O O Hf Hf O O O Hf O Hf O O Hf Hf O Hf O Hf O O O O Ce O O Ge Ge O O Ce Ge O O Ge O O O O O Ge O O O Ge O", "tags": "111111010110011001101100110001111110100000001100101011010100010101000000212212122222111121121111122112211112221212222211212122112222211111212211111111111111111111111111", "positions_angstrom": [[3.929, 0.888, 12.878], [2.825, 7.02, 17.175], [9.355, 9.86, 11.0], [1.209, 0.528, 10.397], [9.719, 4.926, 11.433], [5.79, 10.078, 15.815], [4.453, 9.65, 7.082], [8.597, 1.723, 15.249], [8.537, 1.467, 6.633], [8.652, 7.211, 10.706], [5.643, 3.804, 15.453], [7.376, 3.233, 5.32], [0.946, 4.693, 7.322], [6.13, 7.958, 12.601], [5.63, 0.083, 10.871], [6.876, 3.673, 9.244], [5.668, 2.308, 6.845], [5.281, 0.094, 12.478], [1.416, 2.138, 10.634], [7.638, 4.477, 6.361], [7.455, 4.802, 10.231], [6.975, 2.112, 9.718], [7.037, 1.801, 6.105], [3.736, 7.984, 9.141], [3.739, 2.463, 12.552], [10.373, 10.28, 9.846], [4.227, 7.091, 6.734], [0.634, 2.072, 6.913], [2.06, 8.692, 7.215], [10.03, 8.05, 12.779], [4.933, 2.354, 15.397], [5.621, 7.311, 11.2], [8.211, 2.81, 12.013], [0.272, 2.614, 11.66], [8.437, 5.834, 15.227], [10.15, 5.696, 7.346], [8.907, 8.465, 11.69], [1.544, 3.213, 7.651], [5.978, 0.838, 9.492], [6.539, 0.26, 5.728], [0.088, 8.867, 9.048], [5.784, 6.479, 8.711], [7.687, 3.846, 7.859], [4.573, 2.698, 7.971], [7.5, 7.102, 15.184], [4.724, 6.875, 9.906], [0.469, 8.68, 7.466], [9.09, 5.178, 6.22], [3.705, 5.782, 10.516], [5.279, 3.87, 8.886], [6.493, 7.026, 13.871], [10.352, 9.984, 6.69], [2.848, 2.518, 11.227], [9.634, 3.558, 12.347], [9.738, 0.863, 8.82], [3.044, 4.752, 14.389], [5.798, 6.813, 7.103], [8.844, 5.667, 10.304], [4.536, 1.378, 8.927], [9.944, 0.983, 7.22], [3.575, 8.362, 7.552], [6.687, 4.173, 16.597], [6.461, 5.6, 6.274], [4.497, 4.889, 15.121], [6.073, 9.755, 6.945], [5.038, 9.088, 12.984], [9.519, 5.755, 8.839], [6.605, 8.215, 6.793], [3.15, 3.108, 7.31], [6.627, 10.364, 8.361], [1.504, 2.949, 9.239], [10.481, 7.232, 6.948], [4.711, 1.313, 22.862], [4.688, 7.583, 18.914], [1.209, 8.034, 24.252], [1.206, 9.288, 22.669], [6.436, 10.417, 21.096], [6.458, 5.449, 23.152], [6.34, 1.341, 17.552], [1.211, 6.562, 22.864], [6.457, 4.074, 24.622], [8.205, 9.29, 22.669], [9.958, 5.451, 23.152], [4.71, 2.782, 24.254], [0.908, 7.631, 15.139], [4.766, 4.019, 20.546], [10.045, 0.916, 19.108], [4.22, 2.226, 19.715], [8.208, 6.565, 22.862], [9.949, 10.467, 20.933], [1.862, 4.914, 15.536], [1.212, 4.036, 22.672], [6.544, 7.917, 20.586], [2.907, 10.425, 21.0], [3.027, 6.294, 19.146], [1.249, 8.827, 20.618], [2.854, 0.823, 19.07], [2.96, 1.634, 24.68], [2.958, 4.075, 24.63], [2.924, 5.85, 13.211], [1.046, 3.556, 17.251], [9.954, 1.636, 24.679], [2.96, 6.886, 24.68], [4.83, 5.032, 18.821], [6.436, 5.239, 21.0], [8.551, 3.846, 15.596], [9.683, 0.197, 17.129], [6.458, 9.326, 24.627], [8.209, 1.318, 22.854], [4.709, 6.564, 22.86], [3.028, 7.844, 20.789], [9.956, 0.2, 23.153], [8.226, 4.022, 20.557], [6.457, 6.883, 24.679], [9.958, 6.886, 24.678], [4.715, 9.289, 22.667], [4.706, 4.037, 22.671], [2.958, 0.2, 23.152], [9.797, 5.287, 20.942], [1.217, 2.066, 18.693], [1.208, 1.312, 22.869], [4.727, 8.876, 20.577], [4.71, 8.034, 24.252], [9.607, 3.415, 17.188], [2.959, 9.327, 24.621], [8.208, 2.784, 24.248], [6.116, 1.184, 19.556], [4.714, 10.23, 19.1], [8.209, 4.042, 22.666], [6.463, 1.633, 24.677], [8.208, 8.034, 24.253], [9.957, 4.077, 24.623], [6.461, 0.197, 23.151], [2.181, 4.619, 18.438], [3.387, 0.878, 17.133], [9.839, 6.49, 19.268], [8.19, 9.057, 20.538], [9.856, 7.933, 20.808], [1.208, 2.785, 24.256], [1.22, 10.033, 19.023], [2.959, 5.447, 23.157], [9.954, 9.327, 24.624], [1.191, 7.205, 19.311], [8.412, 7.916, 18.702], [2.965, 3.282, 13.701], [6.44, 6.463, 18.656], [9.151, 2.466, 19.86], [8.533, 8.461, 15.109], [10.184, 8.599, 14.43], [6.748, 2.55, 12.873], [0.07, 5.867, 17.321], [6.539, 2.789, 20.597], [7.56, 9.82, 16.905], [10.187, 1.067, 15.611], [0.085, 10.279, 14.455], [1.061, 2.076, 15.824], [1.405, 6.524, 16.401], [8.195, 5.207, 18.897], [9.76, 3.825, 13.901], [3.204, 5.204, 20.989], [6.726, 7.524, 16.541], [7.484, 8.8, 12.332], [2.256, 6.162, 11.564], [6.534, 0.858, 13.193], [5.216, 3.061, 12.148], [7.966, 0.017, 19.055], [4.957, 0.978, 16.466], [6.795, 3.666, 14.224]]}, "structure_after_r2SCAN": {"cell_angstrom": [10.5, 10.5, 30.0], "elements": "O O O O O O O O O O Si O O Si O Si O Si Si Si O O Si O Si Si O O O O O O O O O Si Si Si Si O O O O Si Si Si Si O O O O O O Si O Si Si Si O Si Si O O O Si O O O O O O O O O Hf O O Hf O O O O Hf Hf O Hf Hf O O O O O O O Hf Hf Hf O O O Hf O O O O Hf O O O O O Hf Hf O O O O Hf O O O Hf Hf O O Hf Hf O O O Hf O Hf O O Hf Hf O Hf O Hf O O O O Ce O O Ge Ge O O Ce Ge O O Ge O O O O O Ge O O O Ge O", "tags": "111111010110011001101100110001111110100000001100101011010100010101000000212212122222111121121111122112211112221212222211212122112222211111212211111111111111111111111111", "positions_angstrom": [[4.064, 0.912, 12.889], [3.044, 6.968, 17.062], [9.497, 9.833, 11.086], [1.263, 0.516, 10.346], [9.855, 4.902, 11.33], [5.738, 10.236, 15.731], [4.453, 9.65, 7.082], [8.572, 1.803, 15.009], [8.537, 1.467, 6.633], [8.661, 7.186, 10.707], [5.669, 3.98, 15.221], [7.376, 3.233, 5.32], [0.946, 4.693, 7.322], [6.222, 7.934, 12.606], [5.667, 0.059, 10.87], [6.876, 3.673, 9.244], [5.668, 2.308, 6.845], [5.391, 0.076, 12.488], [1.511, 2.11, 10.612], [7.638, 4.477, 6.361], [7.479, 4.775, 10.258], [6.981, 2.112, 9.724], [7.037, 1.801, 6.105], [3.736, 7.984, 9.141], [3.872, 2.44, 12.412], [10.402, 10.286, 9.837], [4.227, 7.091, 6.734], [0.634, 2.072, 6.913], [2.06, 8.692, 7.215], [10.026, 7.892, 12.807], [4.942, 2.545, 15.277], [5.632, 7.298, 11.227], [8.395, 2.767, 11.962], [0.478, 2.618, 11.74], [8.616, 5.936, 15.452], [10.15, 5.696, 7.346], [8.963, 8.427, 11.681], [1.544, 3.213, 7.651], [5.978, 0.838, 9.492], [6.539, 0.26, 5.728], [0.088, 8.867, 9.048], [5.784, 6.479, 8.711], [7.687, 3.846, 7.859], [4.573, 2.698, 7.971], [7.562, 7.122, 15.239], [4.74, 6.883, 9.909], [0.469, 8.68, 7.466], [9.09, 5.178, 6.22], [3.682, 5.818, 10.506], [5.279, 3.87, 8.886], [6.662, 6.969, 13.849], [10.352, 9.984, 6.69], [3.0, 2.394, 11.09], [9.784, 3.577, 12.294], [9.738, 0.863, 8.82], [3.087, 4.81, 14.108], [5.798, 6.813, 7.103], [8.865, 5.648, 10.295], [4.536, 1.378, 8.927], [9.944, 0.983, 7.22], [3.575, 8.362, 7.552], [6.662, 4.299, 16.422], [6.461, 5.6, 6.274], [4.559, 5.051, 14.756], [6.073, 9.755, 6.945], [5.162, 9.081, 13.045], [9.519, 5.755, 8.839], [6.605, 8.215, 6.793], [3.15, 3.108, 7.31], [6.627, 10.364, 8.361], [1.504, 2.949, 9.239], [10.481, 7.232, 6.948], [4.709, 1.358, 22.774], [4.725, 7.691, 18.874], [1.206, 8.079, 24.164], [1.204, 9.333, 22.581], [6.439, 10.461, 20.978], [6.455, 5.494, 23.063], [6.382, 1.472, 17.454], [1.209, 6.607, 22.776], [6.455, 4.119, 24.534], [8.203, 9.335, 22.581], [9.956, 5.496, 23.064], [4.708, 2.827, 24.165], [0.861, 7.711, 15.275], [4.783, 4.088, 20.466], [10.037, 0.972, 18.972], [4.238, 2.317, 19.649], [8.206, 6.61, 22.774], [9.974, 10.508, 20.778], [1.992, 4.907, 15.368], [1.209, 4.081, 22.584], [6.58, 7.982, 20.487], [2.922, 10.506, 20.878], [3.087, 6.55, 19.169], [1.272, 9.015, 20.519], [2.911, 0.947, 18.979], [2.958, 1.68, 24.591], [2.956, 4.12, 24.542], [2.684, 5.964, 13.076], [1.043, 3.376, 17.006], [9.951, 1.681, 24.591], [2.958, 6.931, 24.592], [4.682, 5.128, 18.754], [6.445, 5.314, 20.834], [8.54, 3.906, 15.436], [9.64, 0.275, 16.963], [6.456, 9.371, 24.539], [8.207, 1.362, 22.765], [4.706, 6.609, 22.772], [3.051, 7.934, 20.712], [9.954, 0.245, 23.064], [8.258, 4.06, 20.488], [6.455, 6.928, 24.591], [9.956, 6.93, 24.59], [4.712, 9.334, 22.579], [4.703, 4.082, 22.583], [2.956, 0.245, 23.064], [9.831, 5.303, 20.94], [1.266, 2.271, 18.58], [1.205, 1.357, 22.781], [4.783, 9.001, 20.504], [4.708, 8.079, 24.163], [9.658, 3.398, 16.992], [2.956, 9.372, 24.533], [8.206, 2.829, 24.16], [6.168, 1.247, 19.465], [4.734, 10.33, 18.974], [8.206, 4.087, 22.578], [6.461, 1.678, 24.588], [8.205, 8.079, 24.165], [9.955, 4.122, 24.535], [6.458, 0.242, 23.063], [1.246, 5.19, 18.507], [3.417, 1.184, 17.043], [9.999, 6.53, 19.405], [8.256, 9.086, 20.472], [9.946, 7.951, 20.837], [1.206, 2.83, 24.168], [1.242, 10.252, 18.901], [2.957, 5.492, 23.068], [9.951, 9.372, 24.536], [1.238, 7.54, 19.087], [8.537, 7.914, 18.706], [3.041, 3.34, 13.464], [6.522, 6.513, 18.672], [9.18, 2.518, 19.751], [8.537, 8.514, 15.115], [10.152, 8.59, 14.392], [6.887, 2.542, 12.751], [0.59, 5.576, 17.43], [6.554, 2.869, 20.471], [7.492, 9.85, 16.858], [10.087, 1.039, 15.394], [0.058, 10.266, 14.249], [0.974, 2.052, 15.55], [1.698, 6.506, 16.214], [8.346, 5.261, 18.832], [9.809, 3.989, 13.831], [3.039, 5.196, 20.773], [6.706, 7.628, 16.528], [7.549, 8.81, 12.314], [2.204, 6.404, 11.388], [6.666, 0.867, 13.143], [5.352, 3.028, 12.009], [7.991, 0.064, 18.952], [4.989, 1.188, 16.366], [6.866, 3.764, 14.042]]}, "run_times": ["melt and quench of 2 cells with the learned potential PET-MAD, 64 runs (168 atoms): 2,099 to 6,248 s each on 4 vCPUs (AMD EPYC, Intel Xeon).", "r²SCAN relaxation, 127 runs (168 atoms): 336 to 10,335 s each on 16 vCPUs (AMD EPYC, Intel Xeon).", "HSE06 single point, 4 runs (168 atoms): 605 to 1,280 s each on 16 vCPUs (AMD EPYC, Intel Xeon)."]}